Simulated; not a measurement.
{"formula": "Ce3Pd4Si4", "space_group": "Immm", "property": "magnetic ground state among collinear orders", "method": {"name": "r²SCAN", "program": "dft", "known_error": "On compounds of Ce, Yb and the actinides in our tests, it told rightly whether a magnet has a net moment or is an antiferromagnet in 29 of 41, and gave moments to 30 of 43 that have no magnetic order."}, "notes": ["The moments are spins alone, and a site's is that within a sphere whose radius is about 0.4 of its atom's shortest bond.", "A label such as Ce1 counts that element's sites, in the structure's order.", "r²SCAN leaves the 4f electron of trivalent Ce at the Fermi level, which can make an insulator a metal. A partly filled 4f shell has several states in r²SCAN, and a calculation can end in one that is up to 0.1 eV per atom above the lowest.", "r²SCAN can give a metal moments that are too large, or that the real one lacks, and can choose the wrong order.", "The moment on Ce is the spin alone, without the orbital moment, which opposes the spin and is usually larger."], "caution": "Some of these results are doubtful; see the notes after them.", "values": {"magnetic_order": "antiferromagnetic", "kind_of_order_is_decided_in_this_method": true, "net_moment_μB_per_formula_unit": 0.0, "site_moments_μB": {"Ce1": [0.87, -0.87], "Ce2": [0.91, -0.91]}, "list_of_orders": [{"order": "the ground state's order (spins opposed in all of the Ce1–Ce1 pairs at 4.17 Å, half of the Ce1–Ce2 pairs at 4.17 Å, half of the Ce2–Ce2 pairs at 5.90 Å, none at 5.95 Å and all at 7.19 Å)", "energy_meV_per_magnetic_atom": -24}, {"order": "spins opposed in none of the Ce1–Ce1 pairs at 4.17 Å, half of the Ce1–Ce2 pairs at 4.17 Å, half of the Ce2–Ce2 pairs at 5.90 Å, all at 5.95 Å and all at 7.19 Å", "energy_meV_per_magnetic_atom": -20}, {"order": "spins opposed in all of the Ce1–Ce1 pairs at 4.17 Å, all of the Ce1–Ce2 pairs at 4.17 Å, half of the Ce2–Ce2 pairs at 5.90 Å, all at 5.95 Å and none at 7.19 Å", "energy_meV_per_magnetic_atom": -19.2}, {"order": "spins opposed in none of the Ce1–Ce1 pairs at 4.17 Å, all of the Ce1–Ce2 pairs at 4.17 Å, none of the Ce2–Ce2 pairs at 5.90 Å, none at 5.95 Å and none at 7.19 Å", "energy_meV_per_magnetic_atom": 0}]}, "structure": {"cell": {"a": 4.174, "b": 4.253, "c": 24.52}, "sites": [["Ce", "2a", 0, 0, 0], ["Ce", "4j", 0.5, 0, 0.3535], ["Pd", "4i", 0, 0, 0.2488], ["Pd", "4j", 0.5, 0, 0.0981], ["Si", "4i", 0, 0, 0.4513], ["Si", "4j", 0.5, 0, 0.1974]], "relaxed_in": "r²SCAN", "starting_structure": "a calculated one from the Materials Project"}, "ground_state": {"method": "r²SCAN", "program": "dft", "energy_above_hull_meV_per_atom": 0}, "notes_on_the_results": {"notes": ["By their coarse meshes of k-points, the list's energies can be several meV off.", "Spins are opposed in all of the Ce1–Ce1 pairs at 4.17 Å and in all of the Ce2–Ce2 pairs at 4.17 Å.", "This is the lowest state found from 12 collinear starts. The list's distances and energies, per Ce, are from rougher runs with fewer k-points, on the structure relaxed from parallel spins. With the two compared states relaxed and with the full k-points, this state lies 26 meV per Ce below the state that parallel spins led to. Some spins of a parallel start turned over by themselves, so there is no relaxed parallel state to compare with. The list leaves out further states, from −18.1 up."]}}